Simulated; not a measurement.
{"material": "GdSi₂ on β-Ga₂O₃(001)", "family": "contacts to zinc oxide and gallium oxide", "design": {"semiconductor": "beta-Ga2O3", "face": "(001)", "contact": "GdSi2"}, "name": "GdSi₂ on β-Ga₂O₃(001)", "semiconductor": "beta-Ga2O3", "semiconductor_face": "(001)", "contact": "GdSi2", "contact_structure": "ThSi₂ type", "contact_space_group": "I4_1/amd", "spin": "none, so any magnetic order is left out", "terminating_element": null, "segregated_element": null, "method": "Periodic cells of alternating semiconductor and contact, each with two interfaces and its own orientation of the contact, which takes the strain. The learned potential PET-MAD chose each cell's endings and arrangement. Our DFT code then relaxed all but the semiconductor's middle in r²SCAN (PAW, 480 eV). A barrier joins r²SCAN's Fermi level to the bulk's HSE06 band edges through the electrostatic potential in that middle. It and the interface energy are means of the cell's two interfaces. The interface energy is against the bulk semiconductor and the strained contact, whose strain energy is the learned potential's, at the chemical potentials given, which are in the middle of any range that is left free, and against the pure element for any added atoms. That with no reservoir has each cell at the potentials that favour it least, of those that the two crystals allow. A relaxation has settled once its forces are under 0.12 eV/Å and the next step promises under 0.03 eV, or once they are under 0.35 eV/Å and two steps have gained under 0.03 eV.", "check_against_measurements": {"summary": "This method failed its comparison with measurements on such contacts. Against published electron barriers of 28 contacts on ZnO and β-Ga₂O₃, it was 0.57 eV off (root mean square), and 0.28 eV too low on average. The difference between two contacts was 0.75 eV off, which is worse than the 0.25 eV of predicting none, as it makes barriers vary with the metal far more than measured ones do. Compounds and interface energies are unchecked. That comparison came before the search was made to favour stoichiometric faces, and a rerun of most of its cases was still worse than predicting none. The calculated gaps of ZnO and β-Ga₂O₃ are only 2.50 and 4.19 eV, against a measured 3.35 (as quoted in Allen's thesis, University of Canterbury, 2008) and 4.88 (as quoted by Mock et al., Physical Review B 96, 245205, 2017), so hole barriers are probably too low. So these values are this method's, and aren't known to be a real contact's.", "properties": {}}, "known_limit": "Where our DFT code holds a lanthanide's 4f shell in the core, it uses pslibrary's PAW files with an added f projector. That projector was set by agreement with VASP, so a repeat in VASP isn't wholly independent.", "notes": ["the 4f electrons of Gd are held in the core, as for a trivalent atom", "every interface is clean and at 0 K; the search lets the outer 3 to 4 Å of each crystal mix, which for a reactive metal can take up most or all of the contact, as that may be only 11 Å thick", "the search is short and can miss the lowest arrangement, and the barriers have no image lowering or band bending", "the k-mesh is shifted to leave out the zone's centre, so states at a band's very edge aren't sampled; a negative barrier means that the Fermi level lies in the band, and its size is rough", "the learned potential was given Y in place of Gd", "in choosing the cells, any more or less O than a stoichiometric face has was priced at whichever end of the semiconductor's range of chemical potentials favours it least"], "caution": "Some of these results are doubtful; see the notes after them.", "electron_barrier_eV": -0.02, "hole_barrier_eV": 4.21, "hse06_band_gap_eV": 4.19, "interface_energy_J_per_m2": -2.9, "interface_energy_with_no_reservoir_J_per_m2": -0.52, "values_are": "means over the cells", "cells_without_a_result": 0, "barrier_standard_error_eV": 0.16, "barrier_standard_error_is": "from the 0.27 eV by which such a contact's cells usually scatter", "chemical_potentials_against_the_elements_eV": {"Ga": -2.61, "O": -1.74, "Gd": -0.92, "Si": -0.46}, "cells": [{"contact_face": "(101)", "contact_strains_percent": [-0.0, -6.5], "area_angstrom2": 55.9, "formula": "Ga48Gd16O80Si24", "electron_barrier_eV": 0.01, "hole_barrier_eV": 4.18, "interface_energy_J_per_m2": -3.16, "rough_electron_barriers_at_the_semiconductors_upper_and_lower_faces_from_the_field_in_its_middle_eV": [-0.11, 0.12], "k_mesh": [4, 4, 1], "largest_force_eV_per_angstrom": 0.104, "relaxation_settled": true, "thickest_mixed_layer_angstrom": 0.8, "contact_atoms": 40, "contact_atoms_over_3.6_angstrom_from_the_semiconductors": 21, "structure_from_the_learned_potential": {"lattice_angstrom": [[4.557, 6.128, 0.0], [-4.557, 6.128, 0.0], [-2.607, -2.264, 38.394]], "species": ["Si", "Si", "Si", "Si", "Si", "Si", "Gd", "O", "Gd", "Gd", "Gd", "O", "O", "O", "O", "O", "O", "Ga", "Ga", "O", "Ga", "O", "O", "Ga", "Ga", "Ga", "O", "O", "O", "O", "O", "O", "Ga", "Ga", "Ga", "O", "O", "O", "Ga", "Ga", "Ga", "O", "O", "O", "O", "O", "O", "Ga", "Ga", "Ga", "O", "O", "O", "Ga", "Ga", "Ga", "O", "O", "O", "O", "O", "O", "Ga", "Ga", "Ga", "O", "O", "O", "Ga", "Ga", "Ga", "O", "O", "O", "O", "O", "O", "Ga", "Ga", "Ga", "O", "O", "O", "Ga", "Ga", "Ga", "O", "O", "O", "O", "O", "O", "Ga", "Ga", "Ga", "O", "O", "O", "Ga", "Ga", "Ga", "O", "O", "O", "O", "O", "O", "Ga", "Ga", "Ga", "O", "O", "O", "Ga", "Ga", "Ga", "O", "O", "O", "O", "O", "O", "Ga", "Ga", "Ga", "O", "O", "Ga", "O", "Ga", "Ga", "O", "O", "O", "O", "O", "O", "Gd", "Gd", "Gd", "O", "Gd", "Si", "Si", "Si", "Si", "Si", "Si", "Si", "Si", "Gd", "Gd", "Gd", "Gd", "Si", "Si", "Si", "Si", "Si", "Si", "Si", "Si", "Gd", "Gd", "Gd", "Gd", "Si", "Si"], "cartesian_positions_angstrom": [[-2.149, 3.176, -15.284], [0.228, 10.033, -15.134], [2.64, 6.987, -14.926], [-4.196, 6.26, -14.808], [-1.331, 8.522, -14.461], [0.755, 5.7, -14.423], [0.244, 2.956, -13.431], [-1.123, 7.82, -12.978], [3.14, 4.969, -12.596], [-1.754, 5.776, -12.363], [1.055, 8.044, -12.326], [-1.49, 3.54, -12.015], [1.526, 3.73, -11.865], [0.19, 9.978, -11.724], [-0.046, 6.378, -10.888], [2.967, 6.299, -10.863], [-2.985, 6.28, -10.72], [-1.475, 3.309, -10.148], [1.527, 3.267, -10.099], [1.518, 8.414, -10.029], [0.004, 9.502, -9.953], [0.006, 2.288, -9.9], [-1.486, 8.486, -9.796], [-0.014, 0.418, -9.621], [1.495, 6.476, -9.559], [-1.514, 6.602, -9.443], [-1.496, 4.667, -8.904], [1.495, 4.66, -8.879], [-0.002, 10.888, -8.804], [3.008, 6.737, -8.178], [0.015, 6.734, -8.151], [-3.008, 6.745, -8.107], [0.002, 4.825, -7.417], [-3.038, 4.886, -7.38], [3.036, 4.886, -7.374], [1.508, 9.069, -7.244], [0.0, 2.919, -7.176], [-1.509, 9.088, -7.138], [3.026, 8.07, -6.833], [0.004, 8.077, -6.802], [-3.03, 8.085, -6.792], [-1.508, 5.189, -6.287], [0.001, 11.364, -6.261], [1.508, 5.211, -6.281], [3.029, 7.624, -5.069], [0.004, 7.607, -5.054], [-3.035, 7.608, -5.043], [-1.519, 4.751, -4.484], [0.0, 10.878, -4.484], [1.519, 4.751, -4.484], [-1.519, 9.885, -4.196], [0.0, 3.757, -4.196], [1.519, 9.885, -4.196], [-1.519, 7.976, -3.866], [0.0, 1.848, -3.866], [1.519, 7.976, -3.866], [-1.519, 6.085, -3.178], [0.0, 12.213, -3.178], [1.519, 6.085, -3.178], [3.038, 8.141, -2.462], [0.0, 8.141, -2.462], [-3.038, 8.141, -2.462], [3.038, 6.251, -1.775], [0.0, 6.251, -1.775], [-3.038, 6.251, -1.775], [3.038, 4.341, -1.445], [0.0, 4.341, -1.445], [-3.038, 4.341, -1.445], [-1.519, 3.348, -1.156], [0.0, 9.476, -1.156], [1.519, 3.348, -1.156], [-1.519, 6.604, -0.616], [0.0, 0.476, -0.616], [1.519, 6.604, -0.616], [-1.519, 2.88, 0.616], [0.0, 9.008, 0.616], [1.519, 2.88, 0.616], [-1.519, 6.136, 1.156], [0.0, 0.008, 1.156], [1.519, 6.136, 1.156], [3.038, 5.143, 1.445], [0.0, 5.143, 1.445], [-3.038, 5.143, 1.445], [-1.519, 9.361, 1.775], [0.0, 3.233, 1.775], [1.519, 9.361, 1.775], [-1.519, 7.471, 2.462], [0.0, 1.343, 2.462], [1.519, 7.471, 2.462], [-1.519, 3.399, 3.178], [0.0, 9.527, 3.178], [1.519, 3.399, 3.178], [3.038, 7.636, 3.866], [0.0, 7.636, 3.866], [-3.038, 7.636, 3.866], [3.038, 5.727, 4.196], [0.0, 5.727, 4.196], [-3.038, 5.727, 4.196], [-1.519, 4.734, 4.484], [0.0, 10.861, 4.484], [1.519, 4.734, 4.484], [-1.523, 8.006, 5.061], [0.007, 1.862, 5.06], [1.517, 8.003, 5.052], [-1.528, 4.248, 6.256], [-0.011, 10.42, 6.296], [1.538, 4.272, 6.278], [-1.522, 7.535, 6.809], [1.517, 7.534, 6.804], [0.01, 1.417, 6.82], [-0.006, 6.522, 7.122], [3.044, 6.57, 7.196], [-3.034, 6.549, 7.242], [-0.002, 4.601, 7.355], [-3.037, 4.605, 7.388], [3.038, 4.658, 7.425], [1.504, 8.87, 8.137], [0.028, 2.766, 8.134], [-1.53, 8.859, 8.191], [-1.546, 4.764, 8.786], [1.603, 4.821, 8.865], [-0.028, 10.918, 8.928], [0.011, 9.003, 9.497], [1.513, 2.988, 9.518], [-1.524, 2.973, 9.62], [0.011, 7.116, 9.754], [3.068, 7.223, 9.96], [-1.51, 6.153, 9.941], [-3.058, 7.211, 10.047], [1.548, 6.208, 10.082], [4.525, 6.149, 10.156], [0.053, 3.351, 10.708], [1.468, 9.322, 10.802], [-1.424, 9.109, 11.025], [-1.634, 5.7, 11.711], [1.558, 5.768, 11.847], [-0.0, 11.964, 12.01], [-2.658, 7.497, 12.406], [0.171, 9.796, 12.444], [-0.078, 4.515, 12.558], [-0.01, 2.26, 13.275], [2.844, 6.677, 13.334], [-0.169, 7.234, 14.298], [2.27, 3.864, 14.412], [0.278, 2.615, 14.962], [-1.855, 5.802, 15.067], [-1.95, 3.464, 15.103], [-4.028, 6.435, 15.469], [1.007, 8.176, 16.067], [3.394, 4.985, 16.052], [0.482, 5.203, 16.719], [-1.842, 8.22, 16.818], [-3.287, 4.595, 17.705], [-1.046, 1.529, 17.684], [0.638, 7.759, 18.35], [2.924, 4.728, 18.345], [-1.076, 6.339, 19.032], [1.209, 3.314, 19.054], [-0.943, 4.033, 19.349], [-3.219, 7.139, 19.369], [1.888, 8.74, 20.052], [4.169, 5.72, 20.053], [1.285, 5.822, 20.752], [-1.003, 8.888, 20.725], [-2.431, 5.237, 21.562], [-0.22, 2.206, 21.636], [1.44, 8.48, 22.354], [3.779, 5.379, 22.366]]}, "structure_relaxed_in_r2scan": {"lattice_angstrom": [[4.557, 6.128, 0.0], [-4.557, 6.128, 0.0], [-2.567, -2.559, 38.543]], "species": ["Si", "Si", "Si", "Si", "Si", "Si", "Gd", "O", "Gd", "Gd", "Gd", "O", "O", "O", "O", "O", "O", "Ga", "Ga", "O", "Ga", "O", "O", "Ga", "Ga", "Ga", "O", "O", "O", "O", "O", "O", "Ga", "Ga", "Ga", "O", "O", "O", "Ga", "Ga", "Ga", "O", "O", "O", "O", "O", "O", "Ga", "Ga", "Ga", "O", "O", "O", "Ga", "Ga", "Ga", "O", "O", "O", "O", "O", "O", "Ga", "Ga", "Ga", "O", "O", "O", "Ga", "Ga", "Ga", "O", "O", "O", "O", "O", "O", "Ga", "Ga", "Ga", "O", "O", "O", "Ga", "Ga", "Ga", "O", "O", "O", "O", "O", "O", "Ga", "Ga", "Ga", "O", "O", "O", "Ga", "Ga", "Ga", "O", "O", "O", "O", "O", "O", "Ga", "Ga", "Ga", "O", "O", "O", "Ga", "Ga", "Ga", "O", "O", "O", "O", "O", "O", "Ga", "Ga", "Ga", "O", "O", "Ga", "O", "Ga", "Ga", "O", "O", "O", "O", "O", "O", "Gd", "Gd", "Gd", "O", "Gd", "Si", "Si", "Si", "Si", "Si", "Si", "Si", "Si", "Gd", "Gd", "Gd", "Gd", "Si", "Si", "Si", "Si", "Si", "Si", "Si", "Si", "Gd", "Gd", "Gd", "Gd", "Si", "Si"], "cartesian_positions_angstrom": [[-2.194, 3.325, -15.298], [0.116, 10.047, -15.088], [2.582, 7.107, -14.935], [-4.297, 6.3, -14.94], [-1.511, 8.531, -14.294], [0.76, 5.724, -14.508], [0.208, 2.983, -13.475], [-1.292, 7.48, -13.005], [3.045, 4.991, -12.682], [-2.349, 5.474, -12.646], [0.846, 7.867, -12.316], [-1.473, 3.539, -11.974], [1.47, 3.76, -11.815], [0.231, 10.028, -11.764], [0.07, 6.39, -10.76], [3.025, 6.242, -10.775], [-2.964, 6.236, -10.7], [-1.449, 3.314, -10.154], [1.545, 3.284, -10.085], [1.542, 8.448, -9.981], [0.043, 9.546, -9.991], [0.029, 2.294, -9.816], [-1.448, 8.509, -9.809], [0.025, 0.417, -9.631], [1.55, 6.5, -9.52], [-1.445, 6.59, -9.556], [-1.466, 4.67, -8.871], [1.535, 4.654, -8.808], [0.02, 10.881, -8.77], [3.02, 6.744, -8.118], [0.027, 6.735, -8.101], [-2.976, 6.749, -8.104], [0.013, 4.847, -7.426], [-3.015, 4.906, -7.405], [3.044, 4.888, -7.38], [1.522, 9.091, -7.156], [0.014, 2.941, -7.088], [-1.5, 9.096, -7.075], [3.04, 8.087, -6.822], [0.013, 8.081, -6.806], [-3.018, 8.078, -6.808], [-1.499, 5.2, -6.261], [0.015, 11.369, -6.243], [1.518, 5.22, -6.249], [3.034, 7.637, -5.036], [0.005, 7.628, -5.027], [-3.033, 7.624, -5.024], [-1.519, 4.751, -4.484], [0.0, 10.878, -4.484], [1.519, 4.751, -4.484], [-1.519, 9.885, -4.196], [0.0, 3.757, -4.196], [1.519, 9.885, -4.196], [-1.519, 7.976, -3.866], [0.0, 1.848, -3.866], [1.519, 7.976, -3.866], [-1.519, 6.085, -3.178], [0.0, 12.213, -3.178], [1.519, 6.085, -3.178], [3.038, 8.141, -2.462], [0.0, 8.141, -2.462], [-3.038, 8.141, -2.462], [3.038, 6.251, -1.775], [0.0, 6.251, -1.775], [-3.038, 6.251, -1.775], [3.038, 4.341, -1.445], [0.0, 4.341, -1.445], [-3.038, 4.341, -1.445], [-1.519, 3.348, -1.156], [0.0, 9.476, -1.156], [1.519, 3.348, -1.156], [-1.519, 6.604, -0.616], [0.0, 0.476, -0.616], [1.519, 6.604, -0.616], [-1.519, 2.88, 0.616], [0.0, 9.008, 0.616], [1.519, 2.88, 0.616], [-1.519, 6.136, 1.156], [0.0, 0.008, 1.156], [1.519, 6.136, 1.156], [3.038, 5.143, 1.445], [0.0, 5.143, 1.445], [-3.038, 5.143, 1.445], [-1.519, 9.361, 1.775], [0.0, 3.233, 1.775], [1.519, 9.361, 1.775], [-1.519, 7.471, 2.462], [0.0, 1.343, 2.462], [1.519, 7.471, 2.462], [-1.519, 3.399, 3.178], [0.0, 9.527, 3.178], [1.519, 3.399, 3.178], [3.038, 7.636, 3.866], [0.0, 7.636, 3.866], [-3.038, 7.636, 3.866], [3.038, 5.727, 4.196], [0.0, 5.727, 4.196], [-3.038, 5.727, 4.196], [-1.519, 4.734, 4.484], [0.0, 10.861, 4.484], [1.519, 4.734, 4.484], [-1.522, 7.995, 5.034], [0.007, 1.854, 5.034], [1.516, 7.992, 5.026], [-1.524, 4.248, 6.237], [-0.01, 10.423, 6.27], [1.54, 4.279, 6.259], [-1.517, 7.549, 6.812], [1.515, 7.539, 6.807], [0.01, 1.435, 6.825], [-0.006, 6.52, 7.061], [3.046, 6.564, 7.103], [-3.031, 6.55, 7.165], [0.004, 4.598, 7.379], [-3.039, 4.605, 7.394], [3.043, 4.661, 7.435], [1.485, 8.884, 8.096], [0.04, 2.777, 8.109], [-1.517, 8.885, 8.145], [-1.546, 4.776, 8.747], [1.593, 4.841, 8.837], [-0.014, 10.954, 8.881], [0.001, 9.016, 9.502], [1.551, 3.024, 9.586], [-1.515, 2.992, 9.64], [0.002, 7.118, 9.718], [3.057, 7.231, 9.846], [-1.526, 6.165, 9.924], [-3.052, 7.239, 9.999], [1.544, 6.224, 10.1], [4.526, 6.194, 10.14], [0.042, 3.378, 10.686], [1.456, 9.318, 10.75], [-1.419, 9.183, 10.915], [-1.705, 5.631, 11.636], [1.572, 5.788, 11.84], [-0.024, 12.028, 11.968], [-2.649, 7.463, 12.493], [0.22, 9.887, 12.485], [-0.094, 4.555, 12.615], [-0.005, 2.305, 13.299], [2.786, 6.756, 13.448], [-0.189, 7.232, 14.308], [2.257, 3.886, 14.416], [0.262, 2.603, 14.991], [-1.869, 5.726, 14.964], [-1.995, 3.391, 15.134], [-4.064, 6.363, 15.394], [1.029, 8.069, 16.145], [3.428, 4.886, 16.093], [0.477, 5.12, 16.73], [-1.867, 8.144, 16.831], [-3.27, 4.527, 17.722], [-1.062, 1.443, 17.717], [0.608, 7.685, 18.425], [2.946, 4.671, 18.405], [-1.087, 6.216, 19.088], [1.208, 3.236, 19.071], [-0.952, 3.92, 19.412], [-3.221, 7.058, 19.392], [1.862, 8.638, 20.135], [4.2, 5.63, 20.173], [1.306, 5.752, 20.805], [-1.007, 8.81, 20.772], [-2.459, 5.116, 21.649], [-0.179, 2.116, 21.625], [1.383, 8.352, 22.414], [3.754, 5.223, 22.438]]}}, {"contact_face": "(101)", "contact_strains_percent": [-0.0, -6.5], "area_angstrom2": 55.9, "formula": "Ga48Gd16O79Si24", "electron_barrier_eV": 0.04, "hole_barrier_eV": 4.14, "interface_energy_J_per_m2": -2.69, "rough_electron_barriers_at_the_semiconductors_upper_and_lower_faces_from_the_field_in_its_middle_eV": [-0.15, 0.24], "k_mesh": [4, 4, 1], "largest_force_eV_per_angstrom": 0.205, "relaxation_settled": true, "thickest_mixed_layer_angstrom": 0.9, "contact_atoms": 40, "contact_atoms_over_3.6_angstrom_from_the_semiconductors": 22, "structure_from_the_learned_potential": {"lattice_angstrom": [[4.557, 6.128, 0.0], [-4.557, 6.128, 0.0], [-1.131, -2.788, 38.192]], "species": ["Si", "Si", "Si", "Si", "Si", "Si", "Gd", "Gd", "Gd", "Gd", "O", "O", "O", "O", "O", "O", "Ga", "Ga", "O", "O", "Ga", "O", "Ga", "Ga", "Ga", "O", "O", "O", "O", "O", "O", "Ga", "Ga", "Ga", "O", "O", "O", "Ga", "Ga", "Ga", "O", "O", "O", "O", "O", "O", "Ga", "Ga", "Ga", "O", "O", "O", "Ga", "Ga", "Ga", "O", "O", "O", "O", "O", "O", "Ga", "Ga", "Ga", "O", "O", "O", "Ga", "Ga", "Ga", "O", "O", "O", "O", "O", "O", "Ga", "Ga", "Ga", "O", "O", "O", "Ga", "Ga", "Ga", "O", "O", "O", "O", "O", "O", "Ga", "Ga", "Ga", "O", "O", "O", "Ga", "Ga", "Ga", "O", "O", "O", "O", "O", "O", "Ga", "Ga", "Ga", "O", "O", "O", "Ga", "Ga", "Ga", "O", "O", "O", "O", "O", "O", "Ga", "Ga", "Ga", "O", "Ga", "Ga", "O", "Ga", "O", "O", "O", "O", "O", "O", "O", "Gd", "Gd", "Gd", "Gd", "O", "Si", "Si", "Si", "Si", "Si", "Si", "Si", "Si", "Gd", "Gd", "Gd", "Gd", "Si", "Si", "Si", "Si", "Si", "Si", "Si", "Si", "Gd", "Gd", "Gd", "Gd", "Si", "Si"], "cartesian_positions_angstrom": [[-0.094, 4.44, -15.043], [2.115, 3.701, -15.0], [-2.504, 7.454, -14.852], [-0.254, 6.757, -14.825], [3.669, 5.294, -14.266], [1.472, 8.116, -14.113], [-0.216, 2.332, -13.028], [-3.002, 4.878, -12.712], [-1.112, 8.248, -12.345], [1.488, 5.633, -12.379], [1.534, 3.429, -11.894], [-1.375, 3.745, -11.85], [0.065, 9.903, -11.645], [-0.022, 6.478, -10.956], [-3.006, 6.263, -10.93], [2.907, 6.223, -10.79], [-1.499, 3.289, -10.083], [1.486, 3.252, -10.028], [-1.495, 8.42, -9.968], [-0.019, 2.214, -9.98], [0.058, 9.435, -9.878], [1.564, 8.457, -9.747], [-0.027, 0.335, -9.707], [-1.522, 6.488, -9.605], [1.528, 6.584, -9.451], [-1.486, 4.685, -8.896], [1.456, 4.67, -8.888], [-0.003, 10.873, -8.799], [-3.004, 6.736, -8.205], [-0.006, 6.743, -8.171], [3.014, 6.719, -8.119], [-0.004, 4.843, -7.415], [-3.036, 4.907, -7.373], [3.043, 4.891, -7.356], [-1.513, 9.075, -7.236], [-0.004, 2.916, -7.229], [1.506, 9.101, -7.139], [-3.034, 8.06, -6.843], [3.027, 8.082, -6.811], [-0.004, 8.075, -6.805], [-1.505, 5.216, -6.283], [0.004, 11.377, -6.257], [1.504, 5.192, -6.282], [3.036, 7.615, -5.058], [-0.005, 7.605, -5.059], [-3.034, 7.627, -5.078], [-1.519, 4.751, -4.484], [0.0, 10.878, -4.484], [1.519, 4.751, -4.484], [-1.519, 9.885, -4.196], [0.0, 3.757, -4.196], [1.519, 9.885, -4.196], [-1.519, 7.976, -3.866], [0.0, 1.848, -3.866], [1.519, 7.976, -3.866], [-1.519, 6.085, -3.178], [0.0, 12.213, -3.178], [1.519, 6.085, -3.178], [3.038, 8.141, -2.462], [0.0, 8.141, -2.462], [-3.038, 8.141, -2.462], [3.038, 6.251, -1.775], [0.0, 6.251, -1.775], [-3.038, 6.251, -1.775], [3.038, 4.341, -1.445], [0.0, 4.341, -1.445], [-3.038, 4.341, -1.445], [-1.519, 3.348, -1.156], [0.0, 9.476, -1.156], [1.519, 3.348, -1.156], [-1.519, 6.604, -0.616], [0.0, 0.476, -0.616], [1.519, 6.604, -0.616], [-1.519, 2.88, 0.616], [0.0, 9.008, 0.616], [1.519, 2.88, 0.616], [-1.519, 6.136, 1.156], [0.0, 0.008, 1.156], [1.519, 6.136, 1.156], [3.038, 5.143, 1.445], [0.0, 5.143, 1.445], [-3.038, 5.143, 1.445], [-1.519, 9.361, 1.775], [0.0, 3.233, 1.775], [1.519, 9.361, 1.775], [-1.519, 7.471, 2.462], [0.0, 1.343, 2.462], [1.519, 7.471, 2.462], [-1.519, 3.399, 3.178], [0.0, 9.527, 3.178], [1.519, 3.399, 3.178], [3.038, 7.636, 3.866], [0.0, 7.636, 3.866], [-3.038, 7.636, 3.866], [3.038, 5.727, 4.196], [0.0, 5.727, 4.196], [-3.038, 5.727, 4.196], [-1.519, 4.734, 4.484], [0.0, 10.861, 4.484], [1.519, 4.734, 4.484], [-1.516, 7.98, 5.084], [0.003, 1.876, 5.056], [1.516, 8.005, 5.063], [-1.521, 4.3, 6.286], [0.003, 10.383, 6.271], [1.515, 4.242, 6.267], [-0.005, 1.414, 6.806], [1.523, 7.546, 6.815], [-1.509, 7.545, 6.848], [3.036, 6.519, 7.125], [-3.042, 6.566, 7.25], [0.015, 6.55, 7.259], [3.036, 4.591, 7.367], [-3.043, 4.634, 7.385], [0.005, 4.603, 7.388], [-0.012, 2.746, 8.146], [1.514, 8.906, 8.151], [-1.509, 8.867, 8.222], [0.009, 10.936, 8.828], [1.524, 4.745, 8.821], [-1.515, 4.826, 8.89], [-1.533, 2.923, 9.497], [0.026, 9.167, 9.612], [1.527, 2.976, 9.649], [2.992, 7.168, 9.724], [-0.049, 0.095, 9.965], [1.531, 6.137, 9.963], [0.04, 7.25, 10.018], [-1.504, 6.224, 10.052], [-3.054, 7.215, 10.065], [-0.04, 3.171, 10.803], [1.565, 9.286, 10.895], [-1.472, 9.333, 10.946], [-0.131, 11.878, 11.72], [1.378, 5.674, 11.727], [-1.449, 6.036, 11.91], [0.496, 7.576, 12.379], [-1.284, 3.866, 12.444], [-3.291, 7.018, 12.724], [2.942, 4.594, 12.71], [2.597, 7.885, 13.061], [1.151, 10.663, 14.432], [3.393, 7.665, 14.512], [-1.7, 8.38, 14.855], [0.564, 3.034, 14.904], [0.501, 5.429, 14.951], [-1.762, 6.029, 15.215], [-0.223, 9.784, 16.072], [2.045, 6.742, 16.112], [-4.164, 6.548, 16.793], [-1.853, 3.525, 16.818], [-0.406, 7.183, 17.654], [1.862, 4.129, 17.614], [0.205, 10.116, 18.349], [2.482, 7.045, 18.383], [-2.649, 5.386, 19.132], [-0.362, 2.343, 19.068], [-2.765, 7.703, 19.286], [-0.47, 4.67, 19.311], [-1.071, 9.121, 20.008], [1.24, 6.067, 20.089], [4.099, 5.928, 20.755], [1.82, 8.972, 20.748], [-1.207, 6.535, 21.634], [0.998, 3.479, 21.57], [-0.678, 9.457, 22.279], [1.62, 6.388, 22.438]]}, "structure_relaxed_in_r2scan": {"lattice_angstrom": [[4.557, 6.128, 0.0], [-4.557, 6.128, 0.0], [-0.838, -2.945, 38.487]], "species": ["Si", "Si", "Si", "Si", "Si", "Si", "Gd", "Gd", "Gd", "Gd", "O", "O", "O", "O", "O", "O", "Ga", "Ga", "O", "O", "Ga", "O", "Ga", "Ga", "Ga", "O", "O", "O", "O", "O", "O", "Ga", "Ga", "Ga", "O", "O", "O", "Ga", "Ga", "Ga", "O", "O", "O", "O", "O", "O", "Ga", "Ga", "Ga", "O", "O", "O", "Ga", "Ga", "Ga", "O", "O", "O", "O", "O", "O", "Ga", "Ga", "Ga", "O", "O", "O", "Ga", "Ga", "Ga", "O", "O", "O", "O", "O", "O", "Ga", "Ga", "Ga", "O", "O", "O", "Ga", "Ga", "Ga", "O", "O", "O", "O", "O", "O", "Ga", "Ga", "Ga", "O", "O", "O", "Ga", "Ga", "Ga", "O", "O", "O", "O", "O", "O", "Ga", "Ga", "Ga", "O", "O", "O", "Ga", "Ga", "Ga", "O", "O", "O", "O", "O", "O", "Ga", "Ga", "Ga", "O", "Ga", "Ga", "O", "Ga", "O", "O", "O", "O", "O", "O", "O", "Gd", "Gd", "Gd", "Gd", "O", "Si", "Si", "Si", "Si", "Si", "Si", "Si", "Si", "Gd", "Gd", "Gd", "Gd", "Si", "Si", "Si", "Si", "Si", "Si", "Si", "Si", "Gd", "Gd", "Gd", "Gd", "Si", "Si"], "cartesian_positions_angstrom": [[-0.35, 4.59, -15.13], [1.86, 3.824, -15.073], [-2.639, 7.574, -15.016], [-0.382, 6.902, -14.807], [3.552, 5.274, -14.334], [1.359, 8.334, -14.214], [-0.339, 2.447, -13.211], [-2.949, 5.066, -12.771], [-1.201, 8.838, -12.706], [1.359, 5.798, -12.417], [1.397, 3.599, -11.879], [-1.414, 3.812, -11.831], [0.145, 10.106, -11.596], [0.041, 6.341, -10.718], [-3.015, 6.274, -10.836], [2.888, 6.278, -10.778], [-1.519, 3.324, -10.09], [1.467, 3.288, -10.057], [-1.502, 8.468, -10.048], [-0.034, 2.26, -9.879], [0.044, 9.463, -9.916], [1.546, 8.489, -9.708], [-0.047, 0.353, -9.771], [-1.528, 6.536, -9.622], [1.509, 6.596, -9.439], [-1.508, 4.698, -8.835], [1.494, 4.655, -8.814], [-0.015, 10.894, -8.778], [-2.979, 6.755, -8.148], [-0.0, 6.747, -8.085], [2.988, 6.73, -8.079], [-0.009, 4.864, -7.413], [-3.033, 4.927, -7.401], [3.038, 4.9, -7.381], [-1.508, 9.088, -7.154], [-0.004, 2.942, -7.113], [1.508, 9.124, -7.056], [-3.031, 8.076, -6.836], [3.024, 8.092, -6.812], [0.004, 8.09, -6.792], [-1.512, 5.228, -6.249], [0.003, 11.385, -6.237], [1.508, 5.205, -6.248], [3.035, 7.63, -5.027], [-0.003, 7.624, -5.02], [-3.033, 7.642, -5.041], [-1.519, 4.751, -4.484], [0.0, 10.878, -4.484], [1.519, 4.751, -4.484], [-1.519, 9.885, -4.196], [0.0, 3.757, -4.196], [1.519, 9.885, -4.196], [-1.519, 7.976, -3.866], [0.0, 1.848, -3.866], [1.519, 7.976, -3.866], [-1.519, 6.085, -3.178], [0.0, 12.213, -3.178], [1.519, 6.085, -3.178], [3.038, 8.141, -2.462], [0.0, 8.141, -2.462], [-3.038, 8.141, -2.462], [3.038, 6.251, -1.775], [0.0, 6.251, -1.775], [-3.038, 6.251, -1.775], [3.038, 4.341, -1.445], [0.0, 4.341, -1.445], [-3.038, 4.341, -1.445], [-1.519, 3.348, -1.156], [0.0, 9.476, -1.156], [1.519, 3.348, -1.156], [-1.519, 6.604, -0.616], [0.0, 0.476, -0.616], [1.519, 6.604, -0.616], [-1.519, 2.88, 0.616], [0.0, 9.008, 0.616], [1.519, 2.88, 0.616], [-1.519, 6.136, 1.156], [0.0, 0.008, 1.156], [1.519, 6.136, 1.156], [3.038, 5.143, 1.445], [0.0, 5.143, 1.445], [-3.038, 5.143, 1.445], [-1.519, 9.361, 1.775], [0.0, 3.233, 1.775], [1.519, 9.361, 1.775], [-1.519, 7.471, 2.462], [0.0, 1.343, 2.462], [1.519, 7.471, 2.462], [-1.519, 3.399, 3.178], [0.0, 9.527, 3.178], [1.519, 3.399, 3.178], [3.038, 7.636, 3.866], [0.0, 7.636, 3.866], [-3.038, 7.636, 3.866], [3.038, 5.727, 4.196], [0.0, 5.727, 4.196], [-3.038, 5.727, 4.196], [-1.519, 4.734, 4.484], [0.0, 10.861, 4.484], [1.519, 4.734, 4.484], [-1.517, 7.971, 5.047], [0.001, 1.857, 5.03], [1.516, 7.983, 5.032], [-1.521, 4.279, 6.253], [0.001, 10.373, 6.24], [1.514, 4.236, 6.248], [-0.013, 1.407, 6.812], [1.518, 7.526, 6.812], [-1.512, 7.527, 6.833], [3.031, 6.499, 7.05], [-3.044, 6.544, 7.149], [0.006, 6.513, 7.153], [3.036, 4.579, 7.378], [-3.041, 4.612, 7.387], [-0.003, 4.569, 7.407], [-0.034, 2.738, 8.111], [1.513, 8.892, 8.087], [-1.499, 8.858, 8.156], [-0.004, 10.933, 8.77], [1.523, 4.724, 8.812], [-1.543, 4.807, 8.838], [-1.568, 2.903, 9.55], [-0.011, 9.138, 9.557], [1.522, 2.967, 9.722], [3.001, 7.129, 9.699], [-0.039, 0.056, 9.988], [1.546, 6.092, 10.012], [0.045, 7.192, 9.909], [-1.506, 6.195, 10.038], [-3.054, 7.19, 9.986], [-0.076, 3.207, 10.754], [1.49, 9.247, 10.774], [-1.472, 9.326, 10.887], [-0.094, 11.79, 11.701], [1.397, 5.694, 11.784], [-1.382, 6.026, 11.862], [0.501, 7.733, 12.294], [-0.946, 3.988, 12.677], [-3.229, 6.872, 12.849], [2.986, 4.65, 12.918], [2.508, 8.145, 13.147], [1.282, 10.658, 14.54], [3.392, 7.424, 14.356], [-1.51, 8.271, 14.882], [0.672, 2.763, 15.033], [0.634, 5.174, 15.092], [-1.588, 5.931, 15.284], [-0.098, 9.654, 16.155], [2.195, 6.549, 16.16], [-3.997, 6.4, 16.995], [-1.732, 3.348, 16.946], [-0.284, 7.031, 17.807], [1.982, 3.976, 17.795], [0.311, 9.929, 18.433], [2.604, 6.875, 18.453], [-2.541, 5.268, 19.214], [-0.236, 2.22, 19.212], [-2.642, 7.564, 19.481], [-0.366, 4.52, 19.47], [-0.942, 9.035, 20.193], [1.353, 5.988, 20.213], [4.251, 5.852, 20.899], [1.968, 8.906, 20.892], [-1.122, 6.442, 21.764], [1.146, 3.422, 21.756], [-0.511, 9.344, 22.467], [1.752, 6.334, 22.516]]}}, {"contact_face": "(001)", "contact_strains_percent": [6.7, 5.9], "area_angstrom2": 74.5, "formula": "Ga64Gd25O106Si40", "electron_barrier_eV": -0.12, "hole_barrier_eV": 4.3, "interface_energy_J_per_m2": -2.86, "rough_electron_barriers_at_the_semiconductors_upper_and_lower_faces_from_the_field_in_its_middle_eV": [0.09, -0.32], "k_mesh": [4, 2, 1], "largest_force_eV_per_angstrom": 0.219, "relaxation_settled": false, "thickest_mixed_layer_angstrom": 2.0, "contact_atoms": 65, "contact_atoms_over_3.6_angstrom_from_the_semiconductors": 43, "structure_from_the_learned_potential": {"lattice_angstrom": [[-6.077, 0.0, 0.0], [0.0, -12.256, 0.0], [3.168, -0.271, 42.86]], "species": ["Gd", "Gd", "Gd", "Gd", "Si", "Si", "Si", "Si", "Si", "Si", "O", "Si", "Gd", "Gd", "Gd", "Gd", "Si", "O", "O", "O", "O", "O", "O", "O", "O", "O", "O", "Ga", "Ga", "Ga", "O", "Ga", "O", "Ga", "Ga", "Ga", "Ga", "O", "O", "O", "O", "O", "O", "O", "O", "Ga", "Ga", "Ga", "Ga", "O", "O", "O", "O", "Ga", "Ga", "Ga", "Ga", "O", "O", "O", "O", "O", "O", "O", "O", "Ga", "Ga", "Ga", "Ga", "O", "O", "O", "O", "Ga", "Ga", "Ga", "Ga", "O", "O", "O", "O", "O", "O", "O", "O", "Ga", "Ga", "Ga", "Ga", "O", "O", "O", "O", "Ga", "Ga", "Ga", "Ga", "O", "O", "O", "O", "O", "O", "O", "O", "Ga", "Ga", "Ga", "Ga", "O", "O", "O", "O", "Ga", "Ga", "Ga", "Ga", "O", "O", "O", "O", "O", "O", "O", "O", "Ga", "Ga", "Ga", "Ga", "O", "O", "O", "O", "Ga", "Ga", "Ga", "Ga", "O", "O", "O", "O", "O", "O", "O", "O", "Ga", "Ga", "Ga", "Ga", "O", "O", "O", "O", "Ga", "Ga", "Ga", "Ga", "O", "O", "O", "O", "O", "O", "O", "O", "Ga", "Ga", "Ga", "O", "O", "O", "Ga", "Ga", "Ga", "Ga", "O", "Ga", "O", "O", "O", "O", "O", "O", "O", "O", "Gd", "Gd", "Gd", "Gd", "O", "Gd", "Si", "Si", "Si", "Si", "Si", "Si", "Si", "Si", "Gd", "Gd", "Gd", "Gd", "Si", "Si", "Si", "Si", "Si", "Si", "Si", "Si", "Gd", "Gd", "Gd", "Gd", "Si", "Si", "Si", "Si", "Si", "Si", "Si", "Si", "Gd", "Gd", "Gd", "Gd", "Si", "Si", "Si", "Si", "Si", "Si", "Si", "Si"], "cartesian_positions_angstrom": [[-0.571, -2.154, -16.291], [-3.521, -11.471, -16.257], [-3.778, -5.339, -16.074], [-0.496, -8.518, -15.99], [-3.452, -2.08, -15.231], [-0.505, -11.518, -15.221], [-3.482, -8.766, -14.869], [-1.252, -4.484, -14.522], [-5.054, -0.667, -14.19], [-5.837, -6.295, -14.072], [-2.809, -4.936, -13.921], [-1.881, -10.258, -13.826], [-4.692, -3.433, -12.992], [-2.924, -6.823, -12.724], [-1.622, -1.078, -12.679], [-4.737, -10.604, -12.532], [-5.968, -7.139, -11.939], [-3.13, -2.412, -11.902], [-0.183, -2.486, -11.852], [-4.699, -8.225, -11.712], [-1.284, -8.007, -11.712], [-4.543, -11.989, -10.866], [-1.503, -12.247, -10.789], [-3.065, -6.03, -10.712], [-6.024, -6.097, -10.668], [-3.032, -9.913, -10.184], [-6.055, -9.959, -10.122], [-1.502, -8.928, -10.093], [-3.061, -2.84, -10.121], [-0.074, -2.85, -10.071], [-4.603, -3.848, -10.025], [-4.541, -8.932, -9.899], [-1.57, -3.856, -9.806], [-3.03, -11.888, -9.652], [-6.067, -11.9, -9.631], [-1.566, -5.728, -9.49], [-4.515, -5.678, -9.462], [-3.064, -1.465, -8.886], [-6.061, -1.464, -8.862], [-1.522, -7.6, -8.818], [-4.553, -7.556, -8.76], [-1.526, -11.638, -8.21], [-4.554, -11.633, -8.214], [-0.002, -5.519, -8.133], [-3.044, -5.526, -8.089], [-4.554, -1.268, -7.434], [-1.518, -1.252, -7.418], [-0.005, -7.404, -7.371], [-3.04, -7.416, -7.353], [0.004, -9.35, -7.244], [-3.049, -9.356, -7.248], [-4.557, -3.2, -7.21], [-1.513, -3.169, -7.144], [-1.521, -10.338, -6.839], [-4.563, -10.355, -6.824], [-0.0, -4.172, -6.803], [-3.032, -4.152, -6.79], [-4.563, -7.055, -6.258], [-3.042, -0.91, -6.29], [-1.52, -7.061, -6.267], [0.008, -0.902, -6.288], [-4.558, -10.766, -5.061], [-3.039, -4.647, -5.048], [-1.52, -10.757, -5.07], [0.001, -4.648, -5.053], [-4.557, -7.505, -4.484], [-3.038, -1.377, -4.484], [-1.519, -7.505, -4.484], [0.0, -1.377, -4.484], [-4.557, -2.371, -4.196], [-3.038, -8.498, -4.196], [-1.519, -2.371, -4.196], [0.0, -8.498, -4.196], [-4.557, -4.28, -3.866], [-3.038, -10.408, -3.866], [-1.519, -4.28, -3.866], [0.0, -10.408, -3.866], [-4.557, -6.171, -3.178], [-3.038, -0.043, -3.178], [-1.519, -6.171, -3.178], [0.0, -0.043, -3.178], [-4.557, -10.242, -2.462], [-3.038, -4.115, -2.462], [-1.519, -10.242, -2.462], [0.0, -4.115, -2.462], [-4.557, -12.133, -1.775], [-3.038, -6.005, -1.775], [-1.519, -12.133, -1.775], [0.0, -6.005, -1.775], [-4.557, -1.787, -1.445], [-3.038, -7.915, -1.445], [-1.519, -1.787, -1.445], [0.0, -7.915, -1.445], [-4.557, -8.908, -1.156], [-3.038, -2.78, -1.156], [-1.519, -8.908, -1.156], [0.0, -2.78, -1.156], [-4.557, -5.652, -0.616], [-3.038, -11.78, -0.616], [-1.519, -5.652, -0.616], [0.0, -11.78, -0.616], [-4.557, -9.376, 0.616], [-3.038, -3.248, 0.616], [-1.519, -9.376, 0.616], [0.0, -3.248, 0.616], [-4.557, -6.119, 1.156], [-3.038, -12.247, 1.156], [-1.519, -6.119, 1.156], [0.0, -12.247, 1.156], [-4.557, -0.985, 1.445], [-3.038, -7.113, 1.445], [-1.519, -0.985, 1.445], [0.0, -7.113, 1.445], [-4.557, -2.894, 1.775], [-3.038, -9.022, 1.775], [-1.519, -2.894, 1.775], [0.0, -9.022, 1.775], [-4.557, -4.785, 2.462], [-3.038, -10.913, 2.462], [-1.519, -4.785, 2.462], [0.0, -10.913, 2.462], [-4.557, -8.857, 3.178], [-3.038, -2.729, 3.178], [-1.519, -8.857, 3.178], [0.0, -2.729, 3.178], [-4.557, -10.747, 3.866], [-3.038, -4.619, 3.866], [-1.519, -10.747, 3.866], [0.0, -4.619, 3.866], [-4.557, -0.401, 4.196], [-3.038, -6.529, 4.196], [-1.519, -0.401, 4.196], [0.0, -6.529, 4.196], [-4.557, -7.522, 4.484], [-3.038, -1.394, 4.484], [-1.519, -7.522, 4.484], [0.0, -1.394, 4.484], [-4.555, -4.255, 5.064], [-3.034, -10.387, 5.063], [-1.518, -4.26, 5.055], [-0.006, -10.377, 5.055], [-4.548, -7.997, 6.277], [-3.044, -1.854, 6.264], [-1.522, -7.977, 6.287], [-0.005, -1.846, 6.286], [-1.508, -4.72, 6.811], [-0.014, -10.866, 6.797], [-4.55, -4.701, 6.827], [-3.038, -10.867, 6.809], [-6.062, -5.724, 7.137], [-4.57, -11.853, 7.145], [-3.033, -5.708, 7.21], [-1.52, -11.85, 7.23], [-1.524, -1.542, 7.392], [0.008, -7.625, 7.371], [-3.038, -7.621, 7.392], [-4.565, -1.528, 7.39], [-1.546, -3.382, 8.123], [-3.017, -9.503, 8.148], [-4.552, -3.364, 8.165], [-0.018, -9.504, 8.132], [-4.551, -7.503, 8.869], [-3.047, -1.334, 8.8], [-1.504, -7.441, 8.913], [-0.033, -1.378, 8.967], [-3.054, -3.18, 9.438], [-4.546, -9.392, 9.424], [-1.478, -9.249, 9.561], [-0.029, -5.072, 9.754], [-4.525, -11.246, 9.758], [-3.143, -5.126, 9.944], [-0.069, -3.165, 9.796], [-4.679, -6.137, 10.076], [-1.526, -6.055, 10.117], [0.023, -12.181, 10.075], [-1.52, -11.158, 9.96], [-3.032, -0.002, 10.012], [-2.923, -9.131, 10.9], [-1.699, -3.114, 10.814], [-5.96, -9.121, 10.835], [-4.536, -2.915, 10.961], [-4.669, -6.374, 11.916], [-2.944, -0.33, 11.796], [-1.586, -6.053, 11.95], [-0.047, -0.042, 11.913], [-3.028, -4.419, 12.156], [-4.475, -8.595, 12.362], [-1.711, -10.824, 12.328], [-4.652, -1.308, 12.666], [-3.666, -10.419, 13.343], [-0.164, -5.885, 13.574], [-0.586, -8.755, 14.591], [-0.223, -3.077, 14.408], [-3.868, -11.313, 14.757], [-3.39, -5.9, 14.697], [-4.678, -4.197, 15.661], [-2.179, -0.679, 15.17], [-1.78, -7.117, 15.845], [-5.016, -9.753, 15.971], [-5.2, -1.232, 16.47], [-2.043, -10.114, 16.908], [-4.928, -7.03, 16.978], [-1.807, -4.138, 16.7], [-5.318, -10.206, 18.18], [-2.204, -0.95, 17.518], [-5.033, -4.083, 17.959], [-2.024, -7.126, 18.134], [-0.56, -12.059, 18.815], [-3.416, -2.57, 18.81], [-0.419, -5.599, 19.078], [-3.589, -8.747, 19.078], [-0.493, -8.516, 20.274], [-3.524, -11.815, 19.992], [-0.51, -2.61, 20.012], [-3.53, -5.55, 20.194], [-0.509, -11.678, 21.124], [-3.522, -2.51, 21.127], [-0.485, -5.56, 21.376], [-3.472, -8.535, 21.371], [-2.045, -10.233, 22.234], [-5.114, -1.018, 22.096], [-2.044, -3.996, 22.272], [-5.034, -7.074, 22.434], [-2.024, -0.981, 23.262], [-4.969, -4.075, 23.412], [-2.003, -7.089, 23.602], [-5.078, -10.173, 23.359], [-1.893, -10.146, 24.541], [-5.064, -1.062, 24.384], [-2.124, -4.212, 24.589], [-4.924, -7.048, 24.757], [-3.536, -11.71, 25.354], [-0.574, -2.571, 25.367], [-3.605, -5.495, 26.0], [-0.391, -8.63, 25.688]]}, "structure_relaxed_in_r2scan": {"lattice_angstrom": [[-6.077, 0.0, 0.0], [0.0, -12.256, 0.0], [3.089, -0.385, 42.973]], "species": ["Gd", "Gd", "Gd", "Gd", "Si", "Si", "Si", "Si", "Si", "Si", "O", "Si", "Gd", "Gd", "Gd", "Gd", "Si", "O", "O", "O", "O", "O", "O", "O", "O", "O", "O", "Ga", "Ga", "Ga", "O", "Ga", "O", "Ga", "Ga", "Ga", "Ga", "O", "O", "O", "O", "O", "O", "O", "O", "Ga", "Ga", "Ga", "Ga", "O", "O", "O", "O", "Ga", "Ga", "Ga", "Ga", "O", "O", "O", "O", "O", "O", "O", "O", "Ga", "Ga", "Ga", "Ga", "O", "O", "O", "O", "Ga", "Ga", "Ga", "Ga", "O", "O", "O", "O", "O", "O", "O", "O", "Ga", "Ga", "Ga", "Ga", "O", "O", "O", "O", "Ga", "Ga", "Ga", "Ga", "O", "O", "O", "O", "O", "O", "O", "O", "Ga", "Ga", "Ga", "Ga", "O", "O", "O", "O", "Ga", "Ga", "Ga", "Ga", "O", "O", "O", "O", "O", "O", "O", "O", "Ga", "Ga", "Ga", "Ga", "O", "O", "O", "O", "Ga", "Ga", "Ga", "Ga", "O", "O", "O", "O", "O", "O", "O", "O", "Ga", "Ga", "Ga", "Ga", "O", "O", "O", "O", "Ga", "Ga", "Ga", "Ga", "O", "O", "O", "O", "O", "O", "O", "O", "Ga", "Ga", "Ga", "O", "O", "O", "Ga", "Ga", "Ga", "Ga", "O", "Ga", "O", "O", "O", "O", "O", "O", "O", "O", "Gd", "Gd", "Gd", "Gd", "O", "Gd", "Si", "Si", "Si", "Si", "Si", "Si", "Si", "Si", "Gd", "Gd", "Gd", "Gd", "Si", "Si", "Si", "Si", "Si", "Si", "Si", "Si", "Gd", "Gd", "Gd", "Gd", "Si", "Si", "Si", "Si", "Si", "Si", "Si", "Si", "Gd", "Gd", "Gd", "Gd", "Si", "Si", "Si", "Si", "Si", "Si", "Si", "Si"], "cartesian_positions_angstrom": [[-0.517, -2.185, -16.335], [-3.502, -11.481, -16.352], [-3.683, -5.327, -16.172], [-0.457, -8.47, -16.077], [-3.44, -2.111, -15.307], [-0.444, -11.493, -15.215], [-3.42, -8.732, -14.981], [-1.266, -4.401, -14.513], [-5.015, -0.688, -14.208], [-5.873, -6.246, -14.072], [-2.806, -4.874, -13.921], [-1.933, -10.287, -13.887], [-4.708, -3.427, -13.076], [-2.924, -6.815, -12.797], [-1.611, -1.089, -12.74], [-4.685, -10.579, -12.648], [-6.001, -7.097, -11.964], [-3.124, -2.428, -11.879], [-0.166, -2.456, -11.805], [-4.721, -8.18, -11.713], [-1.292, -8.0, -11.683], [-4.55, -11.946, -10.836], [-1.517, -12.233, -10.766], [-3.055, -6.033, -10.674], [-6.035, -6.095, -10.634], [-3.04, -9.885, -10.107], [-6.075, -9.93, -10.021], [-1.512, -8.907, -10.088], [-3.053, -2.844, -10.127], [-0.059, -2.843, -10.062], [-4.594, -3.835, -9.91], [-4.559, -8.902, -9.951], [-1.559, -3.844, -9.746], [-3.036, -11.873, -9.669], [-6.074, -11.882, -9.662], [-1.564, -5.719, -9.502], [-4.509, -5.681, -9.472], [-3.062, -1.462, -8.862], [-6.065, -1.449, -8.833], [-1.525, -7.592, -8.775], [-4.554, -7.566, -8.737], [-1.533, -11.633, -8.176], [-4.553, -11.634, -8.172], [-0.001, -5.522, -8.097], [-3.047, -5.524, -8.056], [-4.557, -1.247, -7.445], [-1.522, -1.237, -7.438], [-0.007, -7.392, -7.377], [-3.037, -7.403, -7.362], [0.0, -9.331, -7.15], [-3.046, -9.336, -7.16], [-4.56, -3.174, -7.124], [-1.514, -3.152, -7.078], [-1.521, -10.336, -6.834], [-4.562, -10.346, -6.822], [-0.002, -4.165, -6.805], [-3.034, -4.144, -6.793], [-4.562, -7.046, -6.239], [-3.041, -0.905, -6.269], [-1.52, -7.046, -6.243], [0.002, -0.894, -6.266], [-4.557, -10.754, -5.036], [-3.038, -4.63, -5.026], [-1.52, -10.749, -5.042], [0.001, -4.633, -5.031], [-4.557, -7.505, -4.484], [-3.038, -1.377, -4.484], [-1.519, -7.505, -4.484], [0.0, -1.377, -4.484], [-4.557, -2.371, -4.196], [-3.038, -8.498, -4.196], [-1.519, -2.371, -4.196], [0.0, -8.498, -4.196], [-4.557, -4.28, -3.866], [-3.038, -10.408, -3.866], [-1.519, -4.28, -3.866], [0.0, -10.408, -3.866], [-4.557, -6.171, -3.178], [-3.038, -0.043, -3.178], [-1.519, -6.171, -3.178], [0.0, -0.043, -3.178], [-4.557, -10.242, -2.462], [-3.038, -4.115, -2.462], [-1.519, -10.242, -2.462], [0.0, -4.115, -2.462], [-4.557, -12.133, -1.775], [-3.038, -6.005, -1.775], [-1.519, -12.133, -1.775], [0.0, -6.005, -1.775], [-4.557, -1.787, -1.445], [-3.038, -7.915, -1.445], [-1.519, -1.787, -1.445], [0.0, -7.915, -1.445], [-4.557, -8.908, -1.156], [-3.038, -2.78, -1.156], [-1.519, -8.908, -1.156], [0.0, -2.78, -1.156], [-4.557, -5.652, -0.616], [-3.038, -11.78, -0.616], [-1.519, -5.652, -0.616], [0.0, -11.78, -0.616], [-4.557, -9.376, 0.616], [-3.038, -3.248, 0.616], [-1.519, -9.376, 0.616], [0.0, -3.248, 0.616], [-4.557, -6.119, 1.156], [-3.038, -12.247, 1.156], [-1.519, -6.119, 1.156], [0.0, -12.247, 1.156], [-4.557, -0.985, 1.445], [-3.038, -7.113, 1.445], [-1.519, -0.985, 1.445], [0.0, -7.113, 1.445], [-4.557, -2.894, 1.775], [-3.038, -9.022, 1.775], [-1.519, -2.894, 1.775], [0.0, -9.022, 1.775], [-4.557, -4.785, 2.462], [-3.038, -10.913, 2.462], [-1.519, -4.785, 2.462], [0.0, -10.913, 2.462], [-4.557, -8.857, 3.178], [-3.038, -2.729, 3.178], [-1.519, -8.857, 3.178], [0.0, -2.729, 3.178], [-4.557, -10.747, 3.866], [-3.038, -4.619, 3.866], [-1.519, -10.747, 3.866], [0.0, -4.619, 3.866], [-4.557, -0.401, 4.196], [-3.038, -6.529, 4.196], [-1.519, -0.401, 4.196], [0.0, -6.529, 4.196], [-4.557, -7.522, 4.484], [-3.038, -1.394, 4.484], [-1.519, -7.522, 4.484], [0.0, -1.394, 4.484], [-4.551, -4.25, 5.028], [-3.036, -10.407, 5.028], [-1.518, -4.247, 5.018], [-0.004, -10.393, 5.03], [-4.547, -7.988, 6.239], [-3.044, -1.809, 6.261], [-1.503, -7.974, 6.254], [-0.002, -1.824, 6.275], [-1.501, -4.675, 6.807], [-0.012, -10.813, 6.816], [-4.537, -4.675, 6.822], [-3.045, -10.842, 6.812], [-6.059, -5.69, 7.038], [-4.577, -11.829, 7.111], [-3.016, -5.692, 7.109], [-1.516, -11.82, 7.171], [-1.521, -1.494, 7.418], [0.018, -7.602, 7.384], [-3.02, -7.617, 7.383], [-4.564, -1.486, 7.425], [-1.556, -3.331, 8.089], [-3.033, -9.47, 8.061], [-4.519, -3.326, 8.121], [0.016, -9.476, 8.12], [-4.547, -7.403, 8.745], [-3.025, -1.254, 8.832], [-1.465, -7.413, 8.827], [-0.009, -1.329, 8.932], [-3.052, -3.125, 9.454], [-4.469, -9.307, 9.412], [-1.378, -9.182, 9.709], [-0.032, -5.036, 9.677], [-4.48, -11.179, 9.817], [-3.118, -5.097, 9.867], [-0.062, -3.132, 9.806], [-4.668, -6.086, 10.014], [-1.52, -6.035, 10.047], [0.059, -12.122, 10.08], [-1.461, -11.081, 10.01], [-2.966, 0.096, 10.105], [-2.995, -8.842, 10.656], [-1.678, -3.1, 10.79], [-5.847, -8.905, 10.752], [-4.508, -2.943, 10.882], [-4.66, -6.225, 11.858], [-2.875, -0.453, 11.824], [-1.589, -6.091, 11.873], [0.036, -0.274, 11.855], [-3.03, -4.466, 12.165], [-4.3, -8.485, 12.353], [-1.51, -11.444, 13.041], [-4.571, -1.475, 12.756], [-3.518, -10.323, 13.285], [-0.193, -5.928, 13.572], [-0.658, -8.768, 14.558], [-0.282, -3.134, 14.462], [-4.135, -11.302, 14.52], [-3.411, -5.974, 14.72], [-4.67, -4.22, 15.667], [-2.618, -0.71, 15.246], [-1.848, -7.226, 15.877], [-5.178, -9.868, 15.941], [-5.214, -1.344, 16.744], [-2.132, -10.282, 16.904], [-4.954, -7.15, 16.996], [-1.846, -4.252, 16.829], [-5.298, -10.462, 18.118], [-2.144, -1.198, 17.527], [-5.05, -4.155, 17.965], [-2.067, -7.239, 18.154], [-0.684, -12.145, 18.909], [-3.416, -2.684, 18.909], [-0.427, -5.718, 19.114], [-3.628, -8.905, 19.055], [-0.531, -8.712, 20.243], [-3.574, -11.916, 20.058], [-0.528, -2.724, 20.121], [-3.569, -5.65, 20.229], [-0.515, -11.738, 21.195], [-3.55, -2.621, 21.211], [-0.458, -5.664, 21.393], [-3.532, -8.645, 21.34], [-2.117, -10.342, 22.291], [-5.158, -1.129, 22.193], [-2.066, -4.139, 22.34], [-5.099, -7.245, 22.486], [-2.01, -1.085, 23.345], [-4.978, -4.192, 23.468], [-1.988, -7.245, 23.543], [-5.078, -10.245, 23.425], [-1.933, -10.243, 24.577], [-5.041, -1.165, 24.475], [-2.16, -4.376, 24.652], [-4.884, -7.136, 24.806], [-3.544, -11.796, 25.474], [-0.593, -2.702, 25.422], [-3.58, -5.651, 26.188], [-0.432, -8.69, 25.708]]}}], "notes_on_the_results": {"notes": ["in cells 1, 2 and 3 one or more of the contact's atoms have at least four O neighbours, as in their oxide, which the mixed layer's thickness can miss; the barrier is that of this reacted interface", "in cells 1, 2 and 3 the two interfaces together hold much more O than the semiconductor's formula gives, as the search could add and remove atoms; a real contact with less O to draw on could have another barrier", "the relaxation of cell 3 stopped before it had settled, so those values aren't a fully relaxed interface's", "at electron barriers under 0.31 eV the Fermi level is inside r²SCAN's own conduction band, whose electrons may hold the barrier up", "in 1 of its 3 cells the two crystals have mixed, so the interface isn't abrupt: the barrier there is that of the mixed layer found, and not of the contact's own crystal and face, and the interface energy includes the heat of that reaction, as far as this thin cell and short search let it go", "the search could add or remove atoms at the chemical potentials given, as if from a reservoir, and the interface energy includes what that gained; had the two crystals been their only source, with pure elements left over, the same cells would give −0.52 J/m², or less if those elements reacted in turn", "the valence edge is the highest level on the k-mesh, without spin–orbit coupling, so the gap and the hole barrier may be a little over this method's converged values"]}, "run_times": ["structure search with the learned potential PET-MAD, 3 runs (167 to 235 atoms): 563 to 1,074 s each on 16 vCPUs (AMD EPYC, Intel Xeon).", "r²SCAN relaxation in our DFT code, 3 runs (167 to 235 atoms): 861 to 5,308 s each on 16 vCPUs (Intel Xeon).", "r²SCAN single point in our DFT code, 3 runs (167 to 235 atoms): 684 to 2,772 s each on 16 vCPUs (Intel Xeon)."]}